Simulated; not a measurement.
{"fragment": "SiHBr2", "formula": "SiHBr2", "face": "C54-TiSi₂(111)", "about": "Part of a network of reactions for the thermal atomic layer deposition of TiSi2 on itself. The slab was cut from the crystal at rev-vdW-DF2's lattice (a = 4.805, b = 8.267, c = 8.541 Å), and is 6.9 Å thick, with its lowest 42% of atoms held and Si outermost. In rev-vdW-DF2 it had the lowest surface energy of 26 endings of 9 low-index faces that aren't polar, each in its smallest cell, at chemical potentials midway between those of the film's equilibria with its two neighbouring solids. In rev-vdW-DF2's tests of this slab with Cl, CO and an adatom, a finer k-mesh than the energies' moved an energy of adsorption by up to 0.01 eV (1.1%), a wider cell (where the site was the same) by 0.006 eV (0.5%), and more held layers by 0.04 eV (3.5%), where the percentages are of those energies' mean size. The film is taken to be this form of the crystal, though it may grow in another, or be amorphous.", "method": "Plane-wave PAW DFT. rev-vdW-DF2 made the structures and vibrations, from starts that learned potentials proposed, and r²SCAN+rVV10, optB88-vdW and RPBE are single points on those structures. optB88-vdW is close kin to rev-vdW-DF2, so their agreement shows little, and RPBE has no dispersion, so it binds large fragments too weakly. A star marks what is adsorbed. Each fragment is alone in its cell on a clean face, where a film that grows is crowded and rough. Energies are electronic, with no zero-point energy unless they say so. The slab is Ti24Si48, with its lowest 30 atoms held, in a cell of 1.36 nm² by 22.5 Å, with a dipole correction. Its k-mesh is 2×2 shifted for structures and 3×3 for energies, which are extrapolated from a Gaussian smearing of 0.2 eV. Each energy had a search for lower electronic states. rev-vdW-DF2's also tested for a magnet, and the other methods have spin only where it found one. Free molecules and solids were relaxed in rev-vdW-DF2 too, in cells and meshes of their own, and each method has one cutoff for them and the slab. Atoms count as bonded within 1.22 times the sum of their covalent radii plus 0.1 Å, and hollows of different stacking aren't told apart. Wavenumbers are with the slab held still, so by the reduced mass the stretch of a bond to one of its atoms is too low, by up to about half where that atom is much the lighter.", "search": "The learned potential PET-MAD relaxed 112 starts, which were made by docking it at random sites. It then tried 64 changes to the lowest. Another learned potential relaxed 144 more starts. DFT relaxed 5 of the proposed structures.", "known_errors": ["Against 9 binding energies of H, O and small molecules on Ru, Rh and Ir, derived from measurements, the mean absolute error was 0.33 eV (29% of the mean size) in rev-vdW-DF2, 0.49 (43%) in r²SCAN+rVV10, 0.33 (29%) in optB88-vdW and 0.29 (25%) in RPBE. In rev-vdW-DF2, all of them were too strong. RPBE's error is mostly that of NH₃ and two alkanes, which it binds too weakly or not at all. In rev-vdW-DF2, 7 differences between them of over 0.2 eV (0.61 on average) were 25% off, and 100% had the right sign. So rev-vdW-DF2 missed our pass mark (0.2 eV and 25%, with differences under 50% off and 85% right in sign). Trends between faces are barely tested. No measured case had a halogen, a precursor or a large ligand, or was on Mo or a compound.", "A random 75 early fragments were searched again, about three times as hard and from another seed. In rev-vdW-DF2 that found a state over 0.1 eV lower (3% of a mean formation energy) in 6 of them, by at most 0.8 eV. The larger ones among them had had about 50 to 65 starts on PET-MAD, where later ones have 112."], "first_starts_that_became_something_else_on_PET-MAD": {"SiH* + 2 Br*": 6, "SiHBr* + Br*": 6, "SiBr* + Br* + H*": 1, "SiBr2* + H*": 1}, "formation_energy_eV": {"reaction": "2 HBr(g) + SiH4(g) → SiHBr2* + 2.5 H2(g)", "rev-vdW-DF2": -2.41, "r²SCAN+rVV10": -2.39, "optB88-vdW": -2.44, "RPBE": -1.47, "range": "0.97 eV, 45% of their mean size (0.05 eV without RPBE)", "signs": "agree"}, "in_rev-vdW-DF2": {"bonded": "Si to 1 Si and 1 Ti", "bonds_to_the_slab_Å": {"Si2–Ti(s)": [2.59], "Si2–Si(s)": [2.85]}, "own_bonds_Å": {"Br1–Si2": 2.3, "Si2–H3": 1.5, "Si2–Br4": 2.37}, "bader_charge_e": -0.45, "bader_charges_e": {"Br1": -0.65, "Si2": 1.42, "H3": -0.63, "Br4": -0.6}, "work_function_eV": {"clean": 4.68, "with_it": 5.12}, "d_band_centre_of_the_bonded_atoms_when_clean_eV": 1.13, "largest_move_of_a_slab_atom_Å": 0.12, "wavenumbers_cm-1": "16 24 43 73 84 114 211 308 354 692 727 2086", "poses_and_their_eV_above_it_on_the_structures_mesh": [["Si to 1 Si and 1 Ti", 0.0], ["Si to 1 Si and 1 Ti", 0.03], ["Si to 1 Si and 1 Ti; H to 1 Ti", 0.21]], "structure_Å": "Br1 0.00 0.00 2.61; Si2 -0.12 2.06 1.59; H3 -1.16 2.73 2.44; Br4 1.74 3.16 2.56; Ti(s) -0.38 2.36 -0.96; Si(s) -2.01 0.65 -0.01"}, "run_times": ["a search for a fragment's poses with the learned potential PET-MAD (76 atoms): 380 s on 16 vCPUs (AMD EPYC).", "relaxations with a learned potential, and not DFT (76 atoms): 16 s on one shared H100.", "rev-vdW-DF2 relaxation of a slab, 6 runs (72 to 76 atoms): 25 to 97 s each on 16 vCPUs (AMD EPYC).", "rev-vdW-DF2 single point on a slab, with a search for lower electronic states, 3 runs (72 to 76 atoms): 15 to 258 s each on 16 vCPUs (AMD EPYC).", "r²SCAN+rVV10 single point on a slab, with a search for lower electronic states, 2 runs (72 to 76 atoms): 68 to 89 s each on 16 vCPUs (AMD EPYC).", "optB88-vdW single point on a slab, with a search for lower electronic states, 2 runs (72 to 76 atoms): 23 to 47 s each on 16 vCPUs (AMD EPYC).", "RPBE single point on a slab, with a search for lower electronic states, 2 runs (72 to 76 atoms): 31 to 36 s each on 16 vCPUs (AMD EPYC).", "rev-vdW-DF2 force constants of an adsorbate by finite differences in the DFT code (76 atoms): 275 s on 16 vCPUs (AMD EPYC)."]}